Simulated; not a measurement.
{"formula": "CaCuMg30O32", "space_group": "P4/mmm", "property": "Bader charges", "method": {"name": "r²SCAN+U (U = 3 eV on Cu), with Bader's analysis of the density", "program": "our DFT code", "known_error": "In our tests on over 100 crystals, our DFT code's and VASP's mean charges of an element differed by 0.01 e in the median, and by about 0.3 e at most, in perchlorates, where our DFT code's match a calculation with all the electrons."}, "notes": ["Sites are numbered by element in the order of the structure's list, and are given only where an element's atoms differ by 0.05 e or more.", "A Bader charge is not an oxidation state: in a salt it's usually smaller, and in an alloy it also counts how the atoms share the space.", "Our own script averages the atoms' charges, and gives any maximum of the density on a bond between two like atoms of a non-metal or metalloid to those atoms.", "The remaining notes are on the crystal's structure and ground state.", "In our tests on ten oxides and oxychlorides of divalent Cu, the gap in r²SCAN with a U missed measured ones by 0.4 eV on average, and was from 1.0 too narrow to 0.4 too wide.", "r²SCAN+U can choose the wrong magnetic order, or give one to a crystal that really has none."], "structure": {"cell": {"a": 8.479, "c": 8.413}, "sites": [["Ca", "1a", 0, 0, 0], ["Cu", "1b", 0, 0, 0.5], ["Mg", "1c", 0.5, 0.5, 0], ["Mg", "1d", 0.5, 0.5, 0.5], ["Mg", "2e", 0, 0.5, 0.5], ["Mg", "2f", 0, 0.5, 0], ["Mg", "4j", 0.253, 0.253, 0], ["Mg", "4k", 0.2497, 0.2497, 0.5], ["Mg", "8s", 0.2542, 0, 0.2543], ["Mg", "8t", 0.2504, 0.5, 0.2506], ["O", "2g", 0, 0, 0.2671], ["O", "2h", 0.5, 0.5, 0.2502], ["O", "4i", 0, 0.5, 0.251], ["O", "4l", 0.2617, 0, 0], ["O", "4m", 0.2586, 0, 0.5], ["O", "4n", 0.2521, 0.5, 0], ["O", "4o", 0.2512, 0.5, 0.5], ["O", "8r", 0.2495, 0.2495, 0.25]], "relaxed_in": "r²SCAN+U (U = 3 eV on Cu)", "starting_structure": "a calculated one from the Materials Project"}, "values": {"mean_charges_e": {"Ca": 1.48, "Cu": 1.18, "Mg": 1.74, "O": -1.72}, "charges_of_unlike_sites_e": {"O1": -1.57, "O2": -1.74, "O3": -1.74, "O4": -1.69, "O5": -1.67, "O6": -1.74, "O7": -1.74, "O8": -1.74}, "mean_basin_volumes_Å3": {"Ca": 9.8, "Cu": 8.7, "Mg": 4.5, "O": 14.1}}, "ground_state": {"method": "r²SCAN+U", "program": "our DFT code", "energy_above_hull_meV_per_atom": 20, "magnetic_order": "antiferromagnetic"}, "notes_on_the_results": {"notes": ["The remaining notes are on the crystal's structure and ground state.", "The spins lie 8.4 Å or more apart and hardly couple, so they would be paramagnetic at all but the lowest temperatures."]}, "run_times": {"this_property": ["Our DFT code, r²SCAN+U single point with Bader charges (128 atoms, 75 k-points, spin-polarised): 16 min on 16 vCPUs (Intel Xeon)."]}}